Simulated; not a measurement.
{"material": "amorphous C₅₆Si₂₆H₁₈ at 2.434 g/cm³", "family": "covalent amorphous films", "design": {"base": "C", "second": "H", "second_percent": 18, "third": "Si", "third_percent": 26, "fourth": null, "fourth_percent": 0, "packing": 94}, "nominal_atomic_percent": {"C": 56.0, "H": 18.0, "Si": 26.0}, "method": "One cell of this glass, which learned potentials quenched from the melt and DFT then relaxed. One cell's values scatter about the glass's. Springs hindered gas molecules from forming while it was hot, and where there is Si they also hinder any O from bonding to C or H. The density is an input. So fast a quench leaves far more dangling bonds than a real film has, and the composition may really crystallise or unmix. VASP then calculated the cells in r²SCAN+rVV10 at one k-point, without spin. A cell counts as relaxed if no force is over 0.15 eV/Å. A learned potential proposes how the ions follow a strain or a field, and directions in which it slides are pinned. That can leave one cell's modulus a fifth too high. The moduli are Voigt's averages, an upper bound. Neighbours are counted within 0.4 Å of the sum of their covalent radii but not across four-membered rings, and their means are over the atoms other than hydrogen. The mean bond length averages each kind of bond's median, and leaves out bonds to hydrogen. The formation energy is from the elements' crystals and molecules, whose runs had their own cutoff and k-meshes, with no correction. The electrons' responses are plain r²SCAN's. The spectrum is of independent electrons on a finer mesh, with the empty bands raised by HSE06's shift. The index is at 633 nm, from ε∞ in a finite field, with that spectrum's dispersion. A defect's absorption can pull a cell's index below √ε∞.", "check_against_measurements": {"summary": "Against measurements on deposited films, at their measured densities, this method's mean error, and its root-mean-square error in a change, were: Young's modulus 15% high and 31% (9 cases, and 4 with no value); index 31% high and 76% (10 cases, and 7 with no value); dielectric constant κ 4% low and 23% (13 cases, and 1 with no value). Over amorphous materials of all sorts, they were 1% high and 2% for 50 bond lengths, and 1% high and 13% for 53 coordination numbers. The index did no better than predicting no change. No formation energy or thermal conductivity was compared.", "properties": {"Young's modulus": {"bar": "missed, with an error in a change of 31%, against a bar of 22% and 143% for predicting no change", "least_change_taken_as_resolved": "37%"}, "dielectric constant κ": {"bar": "missed, with an error in a change of 23%, against a bar of 15% and 40% for predicting no change", "least_change_taken_as_resolved": "27%"}, "mean bond length": {"bar": "missed, with an error in a change of 2.7% among films, against a bar of 2% and 22% for predicting no change", "least_change_taken_as_resolved": "4%"}, "mean coordination number": {"bar": "missed, with an error in a change of 13% (15% among films), against a bar of 10% and 69% for predicting no change", "least_change_taken_as_resolved": "17%"}}, "failed": {"refractive index": "an error in a change of 76%, against a bar of 3.5% and 18% for predicting no change"}}, "atoms_in_the_cell": {"C": 62, "H": 20, "Si": 29}, "density_g_per_cm3": 2.434, "youngs_modulus_gpa": 184.199, "mean_coordination": 3.736, "mean_bond_length_angstrom": 1.793, "formation_energy_ev_per_atom": 0.333, "pressure_gpa": 3.652, "bulk_modulus_gpa": 128.283, "shear_modulus_gpa": 73.055, "failures": [], "structure_from_the_learned_potential": {"cubic_cell_side_angstrom": 10.252, "positions_angstrom": {"C": [[6.578, 7.564, 4.855], [5.266, 1.724, 8.11], [4.723, 3.727, 3.126], [2.406, 6.137, 1.393], [1.376, 1.081, 5.078], [3.889, 5.402, 8.607], [3.792, 8.422, 9.92], [8.807, 2.313, 4.71], [5.074, 2.312, 6.771], [5.198, 4.748, 8.665], [3.068, 9.232, 6.616], [1.191, 5.192, 8.959], [2.562, 3.087, 2.831], [8.929, 1.866, 8.144], [0.257, 9.878, 1.861], [5.396, 0.331, 8.229], [10.249, 0.574, 2.942], [5.352, 7.543, 4.281], [5.806, 6.045, 6.682], [3.512, 3.656, 3.791], [5.75, 2.68, 0.971], [6.012, 4.246, 3.539], [7.486, 4.613, 7.685], [8.359, 3.4, 3.948], [10.246, 4.616, 8.434], [0.009, 3.746, 1.381], [9.803, 7.397, 0.939], [3.091, 3.908, 5.2], [2.644, 0.923, 5.608], [1.921, 9.69, 3.397], [0.583, 9.857, 8.808], [4.224, 9.198, 2.827], [8.098, 9.059, 8.709], [3.352, 2.483, 1.754], [8.078, 6.259, 5.967], [0.83, 5.253, 3.554], [4.477, 6.366, 6.397], [1.421, 6.653, 9.001], [4.632, 2.924, 1.906], [8.093, 1.06, 4.836], [1.046, 0.349, 3.911], [9.101, 8.03, 8.181], [5.115, 7.938, 2.864], [3.166, 9.248, 3.983], [3.534, 6.109, 7.348], [1.502, 9.134, 2.108], [4.196, 6.818, 4.983], [6.768, 6.609, 5.889], [7.945, 8.122, 4.49], [0.495, 5.841, 6.216], [6.275, 1.228, 0.922], [2.108, 2.569, 7.978], [10.203, 6.733, 5.066], [0.95, 6.782, 3.906], [8.439, 5.247, 6.873], [6.96, 3.311, 3.655], [6.169, 5.143, 7.725], [1.877, 8.398, 6.383], [9.789, 5.211, 7.174], [3.51, 9.987, 5.322], [8.01, 8.774, 3.122], [8.875, 7.052, 5.09]], "H": [[4.085, 5.895, 4.387], [5.491, 1.667, 5.991], [4.874, 8.298, 10.116], [3.225, 6.172, 2.125], [7.592, 8.677, 9.609], [5.948, 0.713, 1.826], [4.57, 10.229, 5.367], [3.139, 3.647, 0.061], [5.843, 0.668, 0.083], [4.557, 7.117, 2.409], [4.861, 10.072, 3.0], [3.767, 4.598, 5.687], [5.899, 8.207, 7.47], [6.575, 2.296, 3.677], [5.477, 3.313, 6.644], [6.565, 3.347, 1.268], [8.52, 1.571, 7.169], [8.625, 7.121, 7.856], [6.207, 5.301, 3.692], [1.744, 2.5, 3.248]], "Si": [[1.578, 4.544, 2.017], [7.805, 3.185, 8.816], [0.244, 2.841, 7.71], [3.199, 9.446, 1.208], [2.482, 7.662, 4.726], [0.115, 1.821, 1.411], [8.245, 9.776, 5.795], [3.819, 9.625, 8.327], [2.092, 0.816, 8.815], [8.984, 8.931, 1.52], [2.391, 1.294, 0.765], [1.033, 7.33, 2.081], [5.608, 3.076, 9.399], [0.211, 2.478, 5.478], [9.171, 4.384, 10.196], [8.389, 6.151, 1.331], [6.776, 8.007, 1.882], [8.165, 0.932, 0.948], [6.674, 9.46, 7.573], [9.131, 0.319, 9.174], [3.217, 2.44, 6.435], [0.05, 9.117, 7.064], [1.834, 6.747, 7.216], [2.595, 4.052, 9.021], [8.392, 0.363, 3.22], [3.017, 6.708, 9.917], [9.379, 4.613, 2.923], [1.279, 4.428, 5.124], [0.148, 7.904, 9.459]]}}, "structure_relaxed_by_dft": {"cubic_cell_side_angstrom": 10.252, "positions_angstrom": {"C": [[6.585, 7.554, 4.842], [5.28, 1.754, 8.053], [4.745, 3.731, 3.149], [2.397, 6.141, 1.405], [1.353, 0.965, 5.185], [3.873, 5.438, 8.587], [3.749, 8.436, 9.893], [8.835, 2.3, 4.719], [5.146, 2.323, 6.713], [5.156, 4.771, 8.654], [2.953, 9.48, 6.557], [1.165, 5.188, 9.026], [2.589, 3.074, 2.875], [8.872, 1.895, 8.138], [0.245, 9.916, 1.864], [5.357, 0.354, 8.179], [0.025, 0.591, 3.001], [5.373, 7.517, 4.24], [5.803, 6.048, 6.672], [3.54, 3.646, 3.824], [5.741, 2.721, 0.961], [6.038, 4.248, 3.558], [7.47, 4.641, 7.724], [8.388, 3.399, 3.977], [10.239, 4.589, 8.454], [0.029, 3.709, 1.407], [9.801, 7.41, 0.936], [3.11, 3.852, 5.229], [2.667, 0.679, 5.817], [1.96, 9.698, 3.371], [0.529, 9.865, 8.788], [4.246, 9.145, 2.762], [8.033, 9.081, 8.665], [3.352, 2.506, 1.768], [8.085, 6.251, 5.981], [0.856, 5.239, 3.58], [4.472, 6.388, 6.377], [1.399, 6.666, 8.987], [4.634, 2.966, 1.905], [8.106, 1.04, 4.813], [1.087, 0.353, 3.957], [9.06, 8.024, 8.169], [5.135, 7.891, 2.809], [3.205, 9.227, 3.919], [3.536, 6.168, 7.342], [1.483, 9.169, 2.106], [4.206, 6.817, 4.96], [6.771, 6.612, 5.89], [7.961, 8.121, 4.503], [0.507, 5.822, 6.23], [6.295, 1.271, 0.991], [2.1, 2.553, 7.96], [10.215, 6.712, 5.078], [0.96, 6.761, 3.923], [8.441, 5.249, 6.897], [6.993, 3.312, 3.638], [6.154, 5.148, 7.713], [1.811, 8.468, 6.341], [9.798, 5.187, 7.183], [3.614, 9.915, 5.228], [7.997, 8.744, 3.122], [8.888, 7.038, 5.098]], "H": [[4.046, 5.892, 4.37], [5.542, 1.665, 5.925], [4.834, 8.311, 10.087], [3.205, 6.215, 2.151], [7.562, 8.716, 9.595], [6.037, 0.835, 1.964], [4.678, 10.145, 5.29], [3.249, 3.609, 10.24], [5.829, 0.632, 0.227], [4.593, 7.044, 2.37], [4.892, 10.024, 2.904], [3.764, 4.536, 5.763], [5.809, 8.226, 7.431], [6.621, 2.293, 3.554], [5.5, 3.339, 6.553], [6.552, 3.411, 1.229], [8.456, 1.629, 7.157], [8.575, 7.106, 7.89], [6.228, 5.305, 3.721], [1.8, 2.461, 3.313]], "Si": [[1.61, 4.527, 2.041], [7.782, 3.214, 8.871], [0.212, 2.837, 7.71], [3.183, 9.45, 1.179], [2.475, 7.675, 4.734], [0.151, 1.805, 1.507], [8.224, 9.731, 5.77], [3.763, 9.702, 8.35], [2.049, 0.844, 8.892], [8.956, 8.954, 1.505], [2.352, 1.327, 0.814], [1.008, 7.341, 2.095], [5.523, 3.088, 9.391], [0.245, 2.408, 5.488], [9.215, 4.392, 10.222], [8.404, 6.146, 1.355], [6.816, 7.977, 1.848], [8.185, 0.964, 0.937], [6.62, 9.463, 7.487], [9.064, 0.325, 9.125], [3.23, 2.336, 6.434], [0.008, 9.097, 7.01], [1.83, 6.831, 7.214], [2.576, 4.05, 9.008], [8.41, 0.326, 3.214], [2.979, 6.721, 9.928], [9.407, 4.616, 2.948], [1.295, 4.389, 5.144], [0.124, 7.924, 9.445]]}}, "run_times": ["melt and quenches on learned NEPs in LAMMPS, and an anneal on PET-MAD-S 1.6, 6 runs (111 to 112 atoms): 5,021 to 5,201 s each on 4 vCPUs (AMD EPYC).", "r²SCAN+rVV10 relaxation in VASP, 6 runs (111 to 112 atoms): 362 to 1,076 s each on 16 vCPUs (AMD EPYC, Intel Xeon).", "r²SCAN response to a field in VASP, with no result, 2 runs: 37 to 61 s each on 16 vCPUs (AMD EPYC, Intel Xeon).", "r²SCAN+rVV10 elastic constants in VASP, 6 runs (111 to 112 atoms): 378 to 847 s each on 16 vCPUs (AMD EPYC, Intel Xeon).", "HSE06 levels in VASP, 4 runs (111 to 112 atoms): 63 to 601 s each on 16 vCPUs (AMD EPYC).", "r²SCAN optical spectrum in VASP, 4 runs (111 to 112 atoms): 245 to 519 s each on 16 vCPUs (AMD EPYC, Intel Xeon).", "r²SCAN response to a field in VASP, 2 runs (111 to 112 atoms): 1,367 to 1,619 s each on 16 vCPUs (AMD EPYC, Intel Xeon).", "r²SCAN+rVV10 force constants in VASP, 2 runs (111 to 112 atoms): 621 to 799 s each on 16 vCPUs (AMD EPYC)."]}